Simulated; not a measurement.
{"formula": "TaNbO5", "space_group": "P2_1/c", "property": "surface energy and band edges", "of": {"face": "(1 0 -1)", "termination": "2 O, with Nb at 0.46 Å beneath it as cut"}, "method": {"name": "r²SCAN on a slab", "program": "dft"}, "notes": ["The cut parts a slightly buckled plane of atoms, and a face that ends in the whole plane can have very different values.", "The cut breaks 7.4 Nb–O (1.88 to 1.97 Å) bonds per nm², for the two new faces together.", "The slab is bare and stoichiometric. A learned potential (PET-OMat) chose its cut and starting positions, from which r²SCAN relaxed it.", "The values leave out spin–orbit coupling.", "The remaining notes are on the crystal's structure and ground state.", "Another structure of this formula, one from our own calculations in space group P-1, lies 86 meV per atom below the crystal.", "In a wide-gap oxide of Ti, V, Nb, Ta, Mo or W, the gap in r²SCAN is typically 0 to 15% below the measured edge of absorption, by our tests."], "caution": "Some of these results are doubtful; see the notes after them.", "structure": {"cell": {"a": 14.183, "b": 5.681, "c": 14.202, "beta": 120.06}, "sites": [["Ta", "4e", 0.1554, 0.2386, 0.0942], ["Ta", "4e", 0.3451, 0.7371, 0.939], ["Nb", "4e", 0.0554, 0.7433, 0.2032], ["Nb", "4e", 0.4451, 0.2425, 0.1478], ["O", "4e", 0.0054, 0.0227, 0.2433], ["O", "4e", 0.0767, 0.2439, 0.4438], ["O", "4e", 0.116, 0.0175, 0.6518], ["O", "4e", 0.1247, 0.5392, 0.6378], ["O", "4e", 0.1962, 0.7527, 0.3404], ["O", "4e", 0.3037, 0.2442, 0.6427], ["O", "4e", 0.383, 0.5199, 0.5362], ["O", "4e", 0.379, 0.0417, 0.5128], ["O", "4e", 0.422, 0.7368, 0.3658], ["O", "4e", 0.4955, 0.521, 0.2378]], "relaxed_in": "r²SCAN", "starting_structure": "a calculated one from the Materials Project", "slab": {"atoms": 56, "thickness_A": 12.3, "surface_cell": {"a": 5.68, "b": 14.18, "gamma": 90.0}}}, "values": {"surface_energy_J_per_m2": null, "ionisation_energy_eV": null, "electron_affinity_eV": null}, "ground_state": {"method": "r²SCAN", "program": "dft", "energy_above_hull_meV_per_atom": 89, "magnetic_order": "none"}, "notes_on_the_results": {"notes": ["More than 3.5 Å below the face, neighbouring atoms move 0.7 Å against each other as the slab relaxes, so it may no longer be a piece of this crystal. So its figures are unreliable, and none is given as a value."], "on_the_method": {"known_error": "None applies, since it gives no value."}}, "run_times": {"this_property": ["The learned potential PET-OMat, first guess at the structure, which DFT may not use (56 atoms): 22 s on 4 vCPUs (AMD EPYC).", "The learned potential PET-OMat, screening and relaxations of candidate slabs, 6 runs: from 10 s (at most 128 atoms) to 12 min (at most 128 atoms, 10 faces) on 16 vCPUs, summing to 38 min.", "r²SCAN relaxation in a fixed cell, 5 runs (cell with vacuum): from 38 s (56 atoms, 6 k-points, 8 steps) to 6.5 min (280 atoms, 3 k-points, 12 steps) on 16 vCPUs (AMD EPYC), summing to 13 min.", "r²SCAN single point, 9 runs: from 12 s (56 atoms, 16 k-points) to 6.3 min (280 atoms, 4 k-points, cell with vacuum) on 16 vCPUs, summing to 12 min.", "r²SCAN single point (56 atoms, 3 k-points, cell with vacuum): 26 s on 4 vCPUs (AMD EPYC).", "r²SCAN single point with band energies, 4 runs: from 8 s (56 atoms, 8 k-points, bands at 1 k-point) to 16 min (280 atoms, 4 k-points, bands at 13 k-points, cell with vacuum) on 16 vCPUs, summing to 19 min.", "HSE06 single point (56 atoms, 8 k-points): 27 s on 32 vCPUs (AMD EPYC).", "HSE06 single point (56 atoms, 3 k-points, cell with vacuum): 72 s on 16 vCPUs (AMD EPYC).", "HSE06 single point, out of memory (168 atoms, 3 k-points, cell with vacuum): 82 s on 16 vCPUs (AMD EPYC).", "Together these used 23 vCPU-hours.", "These runs were for 3 cuts of its faces together."]}}